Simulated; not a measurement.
{"formula": "Rb3PrTb2Te6", "space_group": "C2/m", "property": "orbital make-up of the electronic states", "method": {"name": "r²SCAN+rVV10, with Löwdin's projections of the states", "program": "our DFT code", "known_error": "In our tests on 61 crystals, our DFT code and VASP agreed within 0.05 eV on a centre and 1 point on a share nine times in ten, but another choice of orbitals often changes a share by 10 to 60% of itself, and typically moves a centre by 0.1 eV, or by 0.3 for an early metal's d and 0.7 for a metal's p."}, "notes": ["Our DFT code projects the states on free atoms' orbitals, made orthogonal by Löwdin's method, and our own script averages over energy, so counts and shares are approximate.", "A shell's centre is the mean energy of the middle 80% of its filled states, over all its element's atoms, and its marks are the means around their 10% and 90% points. Its count includes its share of the bonds, so a formally empty shell has one too.", "Energies are from the valence-band top, and states are counted down to −17 eV. A shell may have gaps between its marks, so its centre is a mean and needn't be a level. Weight in a distant band can pull a mark far out, and the centre too.", "The shares of the highest filled and the lowest empty state are means over any states that are degenerate with them. Those within 0.3 eV can differ, since a flatter band nearby can outweigh that state.", "The rest of the states lies in shells that aren't named, such as most elements' outer s, or in no orbital, as between the atoms. Most metals' empty p shells aren't projected on, so their neighbours' counts and shares take in part of that weight.", "The d shells of Pr and Tb are wide enough to take in part of the neighbours' states, so their weight in the filled states can be too high.", "These states are calculated without spin–orbit coupling, which would split Rb 4p and Te 5p.", "The remaining notes are on the crystal's structure and ground state.", "Pr and Tb are calculated as trivalent, with their 4f electrons held in the core, so those moments and levels are left out. Their PAW files are pslibrary's, regenerated with an added f projector that was set by agreement with VASP.", "The gap in r²SCAN+rVV10 is typically 20 to 30% too narrow, by our tests.", "With spin–orbit coupling a gap in r²SCAN+rVV10 is usually too narrow, so it needn't be nearer the real one than the gap without.", "The ground state's values with spin–orbit coupling are our DFT code's without it, plus the changes that VASP finds in r²SCAN, since our DFT code can't add it with our PAW files that hold 4f electrons in the core."], "caution": "The crystal's structure or ground state is in some doubt; see the notes after the results.", "structure": {"cell": {"a": 7.869, "b": 13.63, "c": 8.841, "beta": 107.27}, "sites": [["Rb", "2a", 0, 0, 0], ["Rb", "4g", 0, 0.3361, 0], ["Pr", "2d", 0, 0.5, 0.5], ["Tb", "4h", 0, 0.1671, 0.5], ["Te", "4i", 0.2261, 0, 0.7039], ["Te", "8j", 0.2394, 0.3291, 0.7052]], "relaxed_in": "r²SCAN+rVV10", "starting_structure": "a calculated one from the Alexandria database"}, "values": {"filled_shells": {"Rb 4p": {"electrons_per_atom": 6.0, "centre_eV": -11.11, "lower_mark_eV": -11.3, "upper_mark_eV": -10.6}, "Pr 5d": {"electrons_per_atom": 1.9, "centre_eV": null, "lower_mark_eV": null, "upper_mark_eV": -1.1}, "Tb 5d": {"electrons_per_atom": 1.8, "centre_eV": null, "lower_mark_eV": null, "upper_mark_eV": -1.2}, "Te 5s": {"electrons_per_atom": 1.7, "centre_eV": -9.98, "lower_mark_eV": -10.7, "upper_mark_eV": -9.7}, "Te 5p": {"electrons_per_atom": 4.8, "centre_eV": -1.6, "lower_mark_eV": -2.7, "upper_mark_eV": -0.7}}, "shares_within_0.3_eV_of_the_valence_band_top_percent": {"Te 5p": 94, "Tb 5d": 2, "Pr 5d": 1, "the rest": 2}, "shares_within_0.3_eV_of_the_conduction_band_bottom_percent": {"Tb 5d": 45, "Pr 5d": 32, "Te 5p": 7, "the rest": 15}, "shares_of_the_highest_filled_state_percent": {"Te 5p": 99, "the rest": 1}, "shares_of_the_lowest_empty_state_percent": {"Tb 5d": 46, "Pr 5d": 31, "Te 5p": 6, "the rest": 16}}, "ground_state": {"method": "r²SCAN+rVV10", "program": "our DFT code", "energy_above_hull_meV_per_atom": 2, "magnetic_order_without_4f_moments": "none"}, "notes_on_the_results": {"notes": ["Part of Pr 5d lies far down, among the s bands, which pull its lower mark down to −8.0 eV, and can pull its centre too, which comes out at −2.25 eV, so neither is given as a value.", "Part of Tb 5d lies far down, among the s bands, which pull its lower mark down to −8.5 eV, and can pull its centre too, which comes out at −2.32 eV, so neither is given as a value.", "The highest energy at which Rb 4p holds most of the states is −10.95 eV, and the next band begins 0.25 eV above that.", "The remaining notes are on the crystal's structure and ground state.", "The ground state's band edges weren't searched for again with spin–orbit coupling, so its gap with that may be too wide."]}, "run_times": {"this_property": ["Our DFT code, r²SCAN+rVV10 single point with density of states (12 atoms, 48 k-points, 567-point k-mesh for the density of states): 69 s on 16 vCPUs (Intel Xeon)."]}}